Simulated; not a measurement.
{"formula": "Hg2Cd2ZnTe5", "space_group": "I-4m2", "property": "Seebeck coefficient against doping and temperature", "of": {"carriers": "electrons"}, "method": {"name": "Boltzmann equation at a constant relaxation time, on HSE06's bands with spin–orbit coupling, as our own script fitted them to its levels and r²SCAN's", "program": "The DFT code and BoltzTraP2 26.3.1", "known_error": "In our tests on 16 doped crystals with gaps under 1 eV in r²SCAN, it missed 66 measured coefficients by 20 μV/K in the median, and nine in ten by under 70. Our checks add no k-points between the lines that a note describes, so a value can occasionally be off by several times what they show, above all where many bands cross near an edge, as in a supercell."}, "notes": ["Each mass is that of one parabolic band with as many electrons and the same conductivity or Seebeck coefficient. Those are of the electrons alone, and count the undoped crystal's own among them.", "The values without an axis are for grains of all orientations side by side.", "While one sign of carrier conducts, the coefficient depends on how the relaxation time changes with energy, and not on its length. The second set of values has scattering in proportion to the density of states, which in doped crystals missed measurements by more, nearly always falling short, and sometimes had the wrong sign.", "The highest power factor is sought among the dopings of 10¹⁷ to 10²¹ per cm³ that give the coefficient the carriers' own sign, and leave the Fermi level within 0.5 eV of the gap.", "Doping only moves the Fermi level in the static crystal's bands, which is crude at 10²¹ per cm³. Phonon drag and polarons are left out, and whether the crystal can be so doped or so heated isn't calculated.", "The remaining notes are on the crystal's structure and ground state.", "The ground state's two gaps alone don't show whether spin–orbit coupling has inverted the bands.", "With spin–orbit coupling a gap in r²SCAN+rVV10 is usually too narrow, unless the bands are inverted, so it needn't be nearer the real one than the gap without."], "caution": "Some of these results are doubtful; see the notes after them.", "structure": {"cell": {"a": 4.536, "c": 32.356}, "sites": [["Hg", "4e", 0, 0, 0.1985], ["Cd", "4e", 0, 0, 0.4046], ["Zn", "2a", 0, 0, 0], ["Te", "2c", 0, 0.5, 0.25], ["Te", "4f", 0, 0.5, 0.0438], ["Te", "4f", 0, 0.5, 0.6467]], "relaxed_in": "r²SCAN+rVV10", "starting_structure": "a calculated one, made by putting other elements into a structure from the Materials Project or the Crystallography Open Database and relaxing it with the learned potential PET-OMat"}, "values": {"net_doping_per_cm3": [1e+18, 1e+19, 1e+20, 1e+21], "seebeck_coefficient_microvolt_per_K": {"300 K": [-152, -48, null, null], "600 K": [-240, -95, null, null], "900 K": [-286, -136, null, null]}, "seebeck_coefficient_with_scattering_by_density_of_states_microvolt_per_K": {"300 K": [-102, -13, null, null], "600 K": [-175, -36, null, null], "900 K": [-221, -64, null, null]}, "seebeck_coefficient_by_axis_microvolt_per_K": {"a": {"300 K": [-152, -48, null, null], "600 K": [-240, -95, null, null], "900 K": [-284, -137, null, null]}, "c": {"300 K": [-152, -49, null, null], "600 K": [-241, -95, null, null], "900 K": [-289, -134, null, null]}}, "conductivity_over_relaxation_time_1e18_per_ohm_m_s": {"300 K": [0.39, 2.8, null, null], "600 K": [0.34, 2.7, null, null], "900 K": [0.32, 2.4, null, null]}, "conductivity_over_relaxation_time_by_axis_1e18_per_ohm_m_s": {"a": {"300 K": [0.4, 2.9, null, null], "600 K": [0.35, 2.7, null, null], "900 K": [0.32, 2.5, null, null]}, "c": {"300 K": [0.37, 2.7, null, null], "600 K": [0.32, 2.5, null, null], "900 K": [0.3, 2.3, null, null]}}, "undoped_seebeck_coefficient_microvolt_per_K": {"300 K": -764, "600 K": -398, "900 K": -268}, "undoped_seebeck_coefficient_with_scattering_by_density_of_states_microvolt_per_K": {"300 K": -1009, "600 K": -502, "900 K": -329}, "undoped_seebeck_coefficient_by_axis_microvolt_per_K": {"a": {"300 K": -740, "600 K": -381, "900 K": -247}, "c": {"300 K": -818, "600 K": -438, "900 K": -316}}, "undoped_conductivity_over_relaxation_time_1e18_per_ohm_m_s": {"300 K": 7.2e-06, "600 K": 0.0074, "900 K": 0.094}, "undoped_conductivity_over_relaxation_time_by_axis_1e18_per_ohm_m_s": {"a": {"300 K": 7.5e-06, "600 K": 0.0077, "900 K": 0.099}, "c": {"300 K": 6.7e-06, "600 K": 0.0068, "900 K": 0.085}}, "undoped_carriers_of_each_sign_per_cm3": {"300 K": 15000000000000.0, "600 K": 1.8e+16, "900 K": 2.7e+17}, "fermi_level_above_the_conduction_band_bottom_eV": {"300 K": [0.04, 0.22, null, null], "600 K": [0.0, 0.2, null, null], "900 K": [-0.06, 0.17, null, null]}, "conductivity_mass_in_electron_masses": {"300 K": [0.072, 0.1, null, null], "600 K": [0.083, 0.11, null, null], "900 K": [0.096, 0.12, null, null]}, "seebeck_mass_in_electron_masses": {"300 K": [0.062, 0.075, null, null], "600 K": [0.068, 0.078, null, null], "900 K": [0.074, 0.083, null, null]}, "highest_power_factor_over_relaxation_time_1e10_W_per_m_K2_s": {"300 K": 0.92, "600 K": 2.5, "900 K": 4.5}, "doping_at_that_power_factor_per_cm3": {"300 K": 1e+18, "600 K": 5e+18, "900 K": 1e+19}, "seebeck_coefficient_at_that_power_factor_microvolt_per_K": {"300 K": -135, "600 K": -134, "900 K": -134}, "gap_of_these_bands_eV": 0.6}, "ground_state": {"method": "r²SCAN+rVV10", "program": "dft", "energy_above_hull_meV_per_atom": 11, "magnetic_order": "none"}, "notes_on_the_results": {"notes": ["The bands are r²SCAN's, corrected by a fit to HSE06's own levels at 36 k-points. Near the edges the fit misses a point that is left out of it by about 2 meV, on average.", "The bands have a gap of 0.60 eV, against a gap of 0.25 eV in r²SCAN with spin–orbit coupling.", "The sums count the calculated bands' states within 1.2 eV of the band edges, with BoltzTraP2's limit on the Fermi function's argument (fd._FD_XMAX) set to 60. For the second set, our script finds the mean squared velocity at each energy in bins of 0.005 meV, on up to eight randomly shifted k-meshes.", "BoltzTraP2 interpolated the bands from 289 k-points that symmetry leaves distinct, and misses further points near the edges by about 1 meV. The crystal's lattice planes lie up to 16.2 Å apart, so each k-point near a band edge was put on a line of 16 across the zone, at right angles to those planes. As a check, the sums were repeated with lines of half as many, and with a Fourier series that is smoother from one line to the next, each time with other random shifts. That changes the given tables of Seebeck coefficients and conductivities by 1% or less, with a coefficient's size taken as at least 86 μV/K and at most 500.", "The undoped crystal's own electrons and holes change the coefficient by 10 μV/K or more up to 10¹⁸ per cm³ at 900 K, and the second set's often at heavier doping and lower temperature too. Those values hang on the gap, and on giving electrons and holes the same relaxation time.", "The undoped values hang on the gap, and the coefficient above all on the assumption that electrons and holes have the same relaxation time. At 300 and 600 K they hold only for a perfect crystal, since a real one's defects can outnumber so few carriers.", "A null Seebeck coefficient at one doping is where the Fermi level would lie over 0.5 eV beyond the gap, which wasn't calculated.", "The remaining notes are on the crystal's structure and ground state.", "In r²SCAN+rVV10, a gap as narrow as this crystal's is often half the real one, or less."]}, "run_times": {"this_property": ["r²SCAN single point, 2 runs (10 atoms): 9 s (25 k-points) and 17 s (128 k-points) on 4 vCPUs (AMD EPYC).", "r²SCAN single point with band energies, 2 runs (10 atoms, 81 k-points): 14 s (bands at 3 k-points) and 31 s (bands at 53 k-points) on 4 vCPUs (AMD EPYC).", "r²SCAN+SOC single point with band energies, 9 runs (10 atoms, 81 k-points): from 22 s (bands at 6 k-points) to 88 s (bands at 64 k-points) on 16 vCPUs, summing to 8.1 min.", "Gaussian-process model of a hybrid's correction to the bands, 3 runs: 2 s each on 4 vCPUs (AMD EPYC), summing to 6 s.", "HSE06+SOC single point with band energies, 5 runs (10 atoms, 25 k-points, bands at 6 k-points, light settings): 2.9 to 3.5 min each on 32 vCPUs (AMD EPYC), summing to 16 min.", "BoltzTraP2, band interpolation and Boltzmann transport, 3 runs (10 atoms, 12 bands): from 16 s (289 irreducible k-points) to 22 s (184 irreducible k-points) on 4 vCPUs (AMD EPYC), summing to 57 s.", "Together these used 11 vCPU-hours."]}}